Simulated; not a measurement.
{"formula": "LaYO3", "space_group": "Ibca", "property": "lattice thermal conductivity", "of": {"temperature_K": 300}, "method": {"name": "the phonons' Boltzmann equation with three-phonon, four-phonon and isotope scattering, and wave-like tunnelling between branches, on forces from r²SCAN", "program": "The DFT code, phono3py 4.13 and FourPhonon 1.3, with our own scripts for the force constants", "known_error": "In our test of r²SCAN near 300 K on 44 crystals that are bonded in three dimensions, it lay typically 13% above single crystals' measured values and 50% above polycrystals', and one in ten was off by a factor of 2."}, "notes": ["The conductivity is the ordered model's. Scattering by disorder is left out, so the disordered alloy's may be several times lower, above all where it mixes unlike masses.", "The conductivity is a mean over directions, for the perfect lattice as it is at 0 K, whether or not that survives to this temperature.", "The force constants were fitted to the forces in 36 randomly displaced supercells, with Born charges found by perturbation theory with r²SCAN.", "The strongest bonds set the cubic forces' share, which says little of a loosely held atom.", "The carriers' medians are weighted by the heat that each mode carries, and that of the free path needn't be the product of the other two. These medians follow whichever modes still carry the heat, so more scattering can raise them.", "Branches are counted from the lowest at each wavevector.", "The phonons' mesh has 250 wavevectors, and a listed mode's share of the heat is that of all its equivalent wavevectors together. The modes nearest Γ also stand for the longer waves that the mesh misses, so their shares, and those of the lowest frequencies, depend on the mesh.", "Tunnelling between branches is in the conductivity, and is left out of the shares of the heat and of the medians. Tunnelling isn't calculated again for any figure in grains, with one isotope or without four-phonon scattering.", "The grains' walls are taken to scatter every phonon.", "Wavevectors q are in the reciprocal axes of the conventional cell.", "The remaining notes are on the crystal's structure and ground state.", "The gap in r²SCAN is typically 20 to 30% too narrow, by our tests."], "caution": "The crystal's structure or ground state is in some doubt; see the notes after the results.", "structure": {"cell": {"a": 10.971, "b": 10.992, "c": 11.023}, "sites": [["La", "8a", 0, 0, 0], ["La", "8d", 0.25, 0.2236, 0], ["Y", "8c", 0.2182, 0, 0.25], ["Y", "8e", 0, 0.25, 0.2779], ["O", "16f", 0.098, 0.142, 0.1342], ["O", "16f", 0.1308, 0.1037, 0.8497], ["O", "16f", 0.1404, 0.1262, 0.3907]], "relaxed_in": "r²SCAN", "starting_structure": "an ordered model of a disordered alloy, made by putting other elements into a structure from the Materials Project or the Crystallography Open Database and relaxing it with the learned potential PET-OMat"}, "values": {"conductivity_W_per_m_K": 5.8, "conductivity_by_axis_W_per_m_K": {"a": 5.5, "b": 5.7, "c": 6.3}, "isotopically_pure_conductivity_W_per_m_K": 5.8, "conductivity_in_100_nm_grains_W_per_m_K": 3.3, "lattice_thermal_diffusivity_mm2_per_s": 2.8, "isochoric_heat_capacity_MJ_per_m3_K": 2.1, "heat_carriers": {"median_free_path_nm": 83, "median_speed_km_per_s": 2.9, "median_lifetime_ps": 25, "percent_of_heat_capacity_that_carries_half_the_heat": 0.43}, "frequency_below_which_heat_is_carried_cm-1": {"50%": 45, "90%": 124}, "percent_of_heat_by_frequency_cm-1": {"0 to 40": 42, "40 to 60": 27, "60 to 80": 12, "80 to 100": 6, "100 to 120": 4, "120 to 140": 2, "140 to 160": 2, "160 to 180": 2, "over 180": 4}, "percent_of_heat_by_branch": {"1": 26, "2": 24, "3": 25, "4": 3, "5": 1, "6": 2, "7 to 120": 20}, "modes_that_carry_the_most_heat": [{"branch": 3, "at": "q = (0, 0, 1/5)", "equivalent_wavevectors": 2, "frequency_cm-1": 36, "speed_km_per_s": 5.9, "lifetime_ps": 74, "percent_of_heat": 4.4}, {"branch": 3, "at": "q = (0, 1/5, 0)", "equivalent_wavevectors": 2, "frequency_cm-1": 36, "speed_km_per_s": 5.8, "lifetime_ps": 63, "percent_of_heat": 3.7}, {"branch": 3, "at": "q = (1/5, 0, 0)", "equivalent_wavevectors": 2, "frequency_cm-1": 35, "speed_km_per_s": 5.7, "lifetime_ps": 65, "percent_of_heat": 3.7}, {"branch": 3, "at": "q = (0, 1/5, 1/5)", "equivalent_wavevectors": 4, "frequency_cm-1": 52, "speed_km_per_s": 5.9, "lifetime_ps": 28, "percent_of_heat": 2.9}, {"branch": 3, "at": "q = (1/5, 0, 1/5)", "equivalent_wavevectors": 4, "frequency_cm-1": 52, "speed_km_per_s": 5.8, "lifetime_ps": 26, "percent_of_heat": 2.6}, {"branch": 3, "at": "q = (1/5, 1/5, 1/5)", "equivalent_wavevectors": 8, "frequency_cm-1": 64, "speed_km_per_s": 5.7, "lifetime_ps": 15, "percent_of_heat": 2.5}, {"branch": 1, "at": "q = (1/5, 0, 1/5)", "equivalent_wavevectors": 4, "frequency_cm-1": 23, "speed_km_per_s": 2.6, "lifetime_ps": 110, "percent_of_heat": 2.4}, {"branch": 1, "at": "q = (1/5, 1/5, 1/5)", "equivalent_wavevectors": 8, "frequency_cm-1": 30, "speed_km_per_s": 2.8, "lifetime_ps": 56, "percent_of_heat": 2.3}], "heat_capacity_weighted_anharmonic_linewidth_percent_of_frequency": 2.1, "cubic_forces_at_classical_thermal_displacements_percent_of_harmonic": 15, "four_phonon_percent_of_heat_carrying_phonons_scattering": 3, "tunnelling_percent_of_conductivity": 10}, "ground_state": {"method": "r²SCAN", "program": "dft", "energy_above_hull_meV_per_atom": 32, "magnetic_order": "none"}, "notes_on_the_results": {"notes": ["The conductivity would be 3% higher without four-phonon scattering, and unchanged in the relaxation-time approximation.", "Our own correction for the longest sound waves, which phono3py's mesh samples poorly, gives 16% of the conductivity.", "A separate calculation of its harmonic spectrum, by frozen waves, found no imaginary mode at its own wavevectors.", "The remaining notes are on the crystal's structure and ground state.", "Another structure of this formula, one from the Materials Project in space group Pnma, lies 16 meV per atom below the crystal."]}, "run_times": {"this_property": ["Drawing of randomly displaced supercells: 3 s on 4 vCPUs (AMD EPYC).", "r²SCAN single point, 40 runs: from 18 s (120 atoms, 2 k-points) to 2.4 min (200 atoms, 4 k-points) on 16 vCPUs, summing to 28 min.", "r²SCAN DFPT permittivity and Born charges with their ground state (40 atoms, 16 k-points, 16-point k-mesh for the density and further k-points of its own for the field's response): 34 s on 16 vCPUs (AMD EPYC).", "phono3py and FourPhonon, phonon Boltzmann transport with three-phonon scattering and randomly sampled four-phonon processes, after a fit of force constants to given forces (40 atoms, 250 three-phonon q-points): 20 min on 16 vCPUs (AMD EPYC).", "Together these used 13 vCPU-hours."]}}